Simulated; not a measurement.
{"formula": "Ta2V3Cu", "space_group": "P6_3/mmc", "property": "orbital make-up of the electronic states", "method": {"name": "r²SCAN, with Löwdin's projections of the states", "program": "our DFT code", "known_error": "In our tests on 61 crystals, our DFT code and VASP agreed within 0.05 eV on a centre and 1 point on a share nine times in ten, but another choice of orbitals often changes a share by 10 to 60% of itself, and typically moves a centre by 0.1 eV, or by 0.3 for an early metal's d and 0.7 for a metal's p."}, "notes": ["Our DFT code projects the states on free atoms' orbitals, made orthogonal by Löwdin's method, and our own script averages over energy, so counts and shares are approximate.", "A shell's centre is the mean energy of the middle 80% of its filled states, over all its element's atoms, and its marks are the means around their 10% and 90% points. Its count includes its share of the bonds, so a formally empty shell has one too.", "Energies are from the Fermi level, and states are counted down to −12 eV, or −17 for Ta 5d and V 3d. A shell may have gaps between its marks, so its centre is a mean and needn't be a level. Weight in a distant band can pull a mark far out, and the centre too.", "Densities of states are of both spins, and are converged to about 5%, except beside narrow peaks and in dips. Those at the Fermi level are averaged over about 0.1 eV, so beside a steep edge they take in its tail.", "The rest of the states lies in shells that aren't named, such as most elements' outer s, or in no orbital, as between the atoms. Most metals' empty p shells aren't projected on, so their neighbours' counts and shares take in part of that weight.", "These states are calculated without spin–orbit coupling, which would split Ta 5d."], "values": {"filled_shells": {"Ta 5d": {"electrons_per_atom": 4.1, "centre_eV": -1.91, "lower_mark_eV": -4.2, "upper_mark_eV": -0.5}, "V 3d": {"electrons_per_atom": 4.0, "centre_eV": -1.62, "lower_mark_eV": -3.8, "upper_mark_eV": -0.4}, "Cu 3d": {"electrons_per_atom": 9.5, "centre_eV": -3.91, "lower_mark_eV": -4.5, "upper_mark_eV": -2.6}}, "states_at_the_fermi_level_per_eV_per_atom": 0.81, "mean_states_per_eV_per_atom_in_ranges_from_the_fermi_level": {"−1.5 to 0 eV": 1.26, "−0.3 to 0 eV": 0.93, "0 to 0.3 eV": 1.13, "0 to 1.5 eV": 0.76}, "shares_at_the_fermi_level_percent": {"V 3d": 63, "Ta 5d": 26, "Cu 3d": 4, "the rest": 7}, "states_at_the_fermi_level_per_eV_per_atom_of_its_element": {"Ta 5d": 0.62, "V 3d": 1.02, "Cu 3d": 0.21}}, "structure": {"cell": {"a": 4.919, "c": 8.331}, "sites": [["Ta", "4f", "1/3", "2/3", 0.0586], ["V", "6h", 0.8263, 0.6526, 0.25], ["Cu", "2a", 0, 0, 0]], "relaxed_in": "r²SCAN", "starting_structure": "a calculated one from the Materials Project"}, "ground_state": {"method": "r²SCAN", "program": "our DFT code", "energy_above_hull_meV_per_atom": 58, "magnetic_order": "none"}, "notes_on_the_results": {"notes": ["Within 1.5 eV of the Fermi level the density of states, per eV and atom and averaged over about 0.1 eV, is highest (1.83) at −1.45 eV. It stays above half of that from −2.23 to −0.48 eV, which reaches beyond those 1.5 eV. Within 1.5 eV of the Fermi level it is lowest (0.26) at +1.15 eV."]}, "run_times": {"this_property": ["Our DFT code, r²SCAN single point with density of states (12 atoms, 320 k-points, 2,048-point k-mesh for the density of states): 17 s on 16 vCPUs (AMD EPYC)."]}}